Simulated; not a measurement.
{"formula": "Nb12PtAl3", "space_group": "Pmmm", "property": "orbital make-up of the electronic states", "method": {"name": "r²SCAN, with Löwdin's projections of the states", "program": "our DFT code", "known_error": "In our tests on 61 crystals, our DFT code and VASP agreed within 0.05 eV on a centre and 1 point on a share nine times in ten, but another choice of orbitals often changes a share by 10 to 60% of itself, and typically moves a centre by 0.1 eV, or by 0.3 for an early metal's d and 0.7 for a metal's p."}, "notes": ["Our DFT code projects the states on free atoms' orbitals, made orthogonal by Löwdin's method, and our own script averages over energy, so counts and shares are approximate.", "A shell's centre is the mean energy of the middle 80% of its filled states, over all its element's atoms, and its marks are the means around their 10% and 90% points. Its count includes its share of the bonds, so a formally empty shell has one too.", "Energies are from the Fermi level, and states are counted down to −12 eV, or −17 for Nb 4d and Al 3p. A shell may have gaps between its marks, so its centre is a mean and needn't be a level. Weight in a distant band can pull a mark far out, and the centre too.", "Densities of states are of both spins, and are converged to about 5%, except beside narrow peaks and in dips. Those at the Fermi level are averaged over about 0.1 eV, so beside a steep edge they take in its tail.", "The rest of the states lies in shells that aren't named, such as most elements' outer s, or in no orbital, as between the atoms. Most metals' empty p shells aren't projected on, so their neighbours' counts and shares take in part of that weight.", "These states are calculated without spin–orbit coupling, which would split Pt 5d."], "structure": {"cell": {"a": 5.163, "b": 5.182, "c": 10.387}, "sites": [["Nb", "2m", 0, 0.2523, 0], ["Nb", "2n", 0, 0.2444, 0.5], ["Nb", "2s", 0.5, 0, 0.1199], ["Nb", "2s", 0.5, 0, 0.3709], ["Nb", "4x", 0.2495, 0.5, 0.249], ["Pt", "1f", 0.5, 0.5, 0], ["Al", "1h", 0.5, 0.5, 0.5], ["Al", "2q", 0, 0, 0.2516]], "relaxed_in": "r²SCAN", "starting_structure": "a calculated one from the Alexandria database"}, "values": {"filled_shells": {"Nb 4d": {"electrons_per_atom": 4.3, "centre_eV": -1.96, "lower_mark_eV": -4.4, "upper_mark_eV": -0.4}, "Pt 5d": {"electrons_per_atom": 8.7, "centre_eV": -4.52, "lower_mark_eV": -5.1, "upper_mark_eV": -2.5}, "Al 3p": {"electrons_per_atom": 2.2, "centre_eV": -2.55, "lower_mark_eV": -4.2, "upper_mark_eV": -0.8}}, "states_at_the_fermi_level_per_eV_per_atom": 1.11, "mean_states_per_eV_per_atom_in_ranges_from_the_fermi_level": {"−1.5 to 0 eV": 0.94, "−0.3 to 0 eV": 0.93, "0 to 0.3 eV": 1.22, "0 to 1.5 eV": 0.67}, "shares_at_the_fermi_level_percent": {"Nb 4d": 83, "Al 3p": 5, "Pt 5d": 2, "the rest": 10}, "states_at_the_fermi_level_per_eV_per_atom_of_its_element": {"Nb 4d": 1.22, "Pt 5d": 0.31, "Al 3p": 0.32}}, "ground_state": {"method": "r²SCAN", "program": "our DFT code", "energy_above_hull_meV_per_atom": 16, "magnetic_order": "none"}, "notes_on_the_results": {"notes": ["Within 1.5 eV of the Fermi level the density of states, per eV and atom and averaged over about 0.1 eV, is highest (1.27) at −0.40 eV. It stays above half of that from −0.62 to +0.58 eV. Within 1.5 eV of the Fermi level it is lowest (0.41) at +1.00 eV."]}, "run_times": {"this_property": ["Our DFT code, r²SCAN single point with density of states (16 atoms, 196 k-points, 1,183-point k-mesh for the density of states): 48 s on 16 vCPUs (AMD EPYC)."]}}